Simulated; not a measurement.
{"formula": "MnNiP6", "space_group": "C2/m", "property": "orbital make-up of the electronic states", "method": {"name": "r²SCAN, with Löwdin's projections of the states", "program": "our DFT code", "known_error": "In our tests on 61 crystals, our DFT code and VASP agreed within 0.05 eV on a centre and 1 point on a share nine times in ten, but another choice of orbitals often changes a share by 10 to 60% of itself, and typically moves a centre by 0.1 eV, or by 0.3 for an early metal's d and 0.7 for a metal's p."}, "notes": ["Our DFT code projects the states on free atoms' orbitals, made orthogonal by Löwdin's method, and our own script averages over energy, so counts and shares are approximate.", "A shell's centre is the mean energy of the middle 80% of its filled states, over all its element's atoms, and its marks are the means around their 10% and 90% points. Its count includes its share of the bonds, so a formally empty shell has one too.", "Energies are from the Fermi level, and states are counted down to −12 eV, or −17 for P 3p. A shell may have gaps between its marks, so its centre is a mean and needn't be a level. Weight in a distant band can pull a mark far out, and the centre too.", "Densities of states are of both spins, and are converged to about 5%, except beside narrow peaks and in dips. Those at the Fermi level are averaged over about 0.1 eV, so beside a steep edge they take in its tail.", "The rest of the states lies in shells that aren't named, such as most elements' outer s, or in no orbital, as between the atoms. Most metals' empty p shells aren't projected on, so their neighbours' counts and shares take in part of that weight.", "The remaining notes are on the crystal's structure and ground state.", "r²SCAN can give a metal moments that are too large, or that the real one lacks, and can choose the wrong order."], "structure": {"cell": {"a": 10.986, "b": 7.795, "c": 7.808, "beta": 134.45}, "sites": [["Mn", "4e", 0.25, 0.25, 0], ["Ni", "4f", 0.25, 0.25, 0.5], ["P", "4i", 0.149, 0, 0.5047], ["P", "4i", 0.1459, 0, 0.7904], ["P", "8j", 0.002, 0.3561, 0.6503], ["P", "8j", 0.1434, 0.1491, 0.1398]], "relaxed_in": "r²SCAN", "starting_structure": "a calculated one from the Alexandria database"}, "values": {"filled_shells": {"Mn 3d": {"electrons_per_atom": 6.0, "centre_eV": -2.05, "lower_mark_eV": -4.9, "upper_mark_eV": -0.4}, "Ni 3d": {"electrons_per_atom": 8.7, "centre_eV": -3.35, "lower_mark_eV": -5.2, "upper_mark_eV": -2.2}, "P 3p": {"electrons_per_atom": 3.4, "centre_eV": -4.42, "lower_mark_eV": -9.7, "upper_mark_eV": -1.5}}, "states_at_the_fermi_level_per_eV_per_atom": 0.19, "mean_states_per_eV_per_atom_in_ranges_from_the_fermi_level": {"−1.5 to 0 eV": 0.39, "−0.3 to 0 eV": 0.28, "0 to 0.3 eV": 0.15, "0 to 1.5 eV": 0.35}, "shares_at_the_fermi_level_percent": {"Mn 3d": 56, "P 3p": 30, "Ni 3d": 5, "the rest": 9}, "states_at_the_fermi_level_per_eV_per_atom_of_its_element": {"Mn 3d": 0.86, "Ni 3d": 0.069, "P 3p": 0.077}}, "ground_state": {"method": "r²SCAN", "program": "our DFT code", "energy_above_hull_meV_per_atom": 41, "magnetic_order": "ferromagnetic"}, "notes_on_the_results": {"notes": ["Within 1.5 eV of the Fermi level the density of states, per eV and atom and averaged over about 0.1 eV, is highest (0.60) at −1.25 eV. Within 1.5 eV of the Fermi level it is lowest (0.14) at +0.15 eV."]}, "run_times": {"this_property": ["Our DFT code, r²SCAN single point with density of states (16 atoms, 7×7×7 k-mesh, 12×12×12 k-mesh for the density of states, spin-polarised): 2.2 min on 16 vCPUs (AMD EPYC)."]}}